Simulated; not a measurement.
{"step": "WI2* → WI* + I*", "face": "W(110)", "about": "Part of a network of reactions for the thermal atomic layer deposition of W on itself. The slab was cut from the crystal at rev-vdW-DF2's lattice (a = 3.172 Å), and is 6.7 Å thick, with its lowest 50% of atoms held. In rev-vdW-DF2's tests of this slab with Cl, CO and an adatom, a finer k-mesh than the energies' moved an energy of adsorption by up to 0.04 eV (2.1%), a wider cell (where the site was the same) by 0.010 eV (0.5%), and more held layers by 0.02 eV (0.8%), where the percentages are of those energies' mean size.", "method": "Plane-wave PAW DFT in our DFT code. rev-vdW-DF2 made the structures and vibrations, from starts that learned potentials proposed, and r²SCAN+rVV10, optB88-vdW and RPBE are single points on those structures. optB88-vdW is close kin to rev-vdW-DF2, so their agreement shows little, and RPBE has no dispersion, so it binds large fragments too weakly. A star marks what is adsorbed. Each fragment is alone in its cell on a clean face, where a film that grows is crowded and rough. Energies are electronic, with no zero-point energy unless they say so. The slab is W64, with its lowest 32 atoms held, in a cell of 1.14 nm² by 22.5 Å, with a dipole correction. Its k-mesh is 3×3 for structures and 3×3 for energies, which are extrapolated from a Gaussian smearing of 0.2 eV. Each energy had a search for lower electronic states. rev-vdW-DF2's also tested for a magnet, and the other methods have spin only where it found one. Wavenumbers are with the slab held still, so by the reduced mass the stretch of a bond to one of its atoms is too low, by up to about half where that atom is much the lighter. Reactants and products are each at their lowest found, and apart, from runs that aren't among those timed here. Atoms count as bonded within 1.22 times the sum of their covalent radii plus 0.1 Å, and hollows of different stacking aren't told apart.", "search": "The learned potential PET-MAD began 18 scans and 40 guesses with the bonds half made, and refined the lowest, which it also tried at 24 other places. Another learned potential climbed from 32 copies of the lowest tops. A second search began from a low pose of WI2* that DFT had relaxed, and DFT also tried pulling that apart. DFT tried 4 of the lowest paths, and a lower one may exist. Moves between sites and conformers are taken to be faster than the step. One calculator jumped between all these structures, which is the likely cause of any warning on its trajectory's energy.", "known_errors": ["Against 15 barriers of small molecules on Ru, Rh, Ir and NiAl, derived from measurements (three are those of functionals that match molecular beams, one of them RPBE), the mean absolute error was 0.41 eV (46% of the mean size) in rev-vdW-DF2, 0.50 (55%) in r²SCAN+rVV10, 0.35 (39%) in optB88-vdW and 0.16 (18%) in RPBE. On average rev-vdW-DF2 put the 7 from the gas 0.56 eV (77%) too low, the 5 splittings on the surface 0.29 eV (31%) too low and the 3 recombinations 0.28 eV (22%) too high. In rev-vdW-DF2, 29 differences between them of over 0.2 eV (0.87 on average) were 58% off, and 86% had the right sign. So rev-vdW-DF2 missed our pass mark (0.2 eV and 25%, with differences under 50% off and 85% right in sign). RPBE met it. Trends between faces are barely tested. No measured case had a halogen, a precursor or a large ligand, or was on Mo or a silicide.", "In all 26 whole reactions that were checked against tabulated enthalpies (of metal halides, carbonyls and RuO₄), all four methods put the way from the gaseous precursor to the film too far uphill, by a mean 1.6 to 1.9 eV a molecule (47% to 57% of the mean size). Their spread doesn't show this error, and how it's shared among the steps is unknown.", "A random 162 steps were searched again on PET-MAD alone, about three times as hard and from another seed. In rev-vdW-DF2 its top was over 0.1 eV lower (about 14% of a typical barrier) in 24, and that much higher in 11. Only 10 of the lower ones were converged saddles that lead to the products, and those were at most 0.5 eV lower.", "As a test of the program alone, VASP made r²SCAN+rVV10 single points on the same structures for 1099 steps of smaller fragments without spin. Its barriers differed from our DFT code's by a mean 0.004 eV (0.6% of their mean size), and by at most 0.03."], "outcome": "The top is a saddle that was converged on DFT's forces, with a negative curvature along its mode. DFT relaxations from its two sides gave the structures before and after it. Those could stop at 0.05 eV/Å, so either may be a shelf and no true minimum. The W–I distance is already 3.53 Å in the minimum before this saddle, as such a bond is stretched in the reactant too.", "top_above_the_reactants_eV": {"rev-vdW-DF2": 0.14, "r²SCAN+rVV10": 0.19, "optB88-vdW": 0.11, "RPBE": 0.11, "range": "0.08 eV, 58% of their mean size (0.08 eV without RPBE)"}, "reaction_energy_eV": {"rev-vdW-DF2": 0.22, "r²SCAN+rVV10": 0.2, "optB88-vdW": 0.14, "RPBE": -0.2, "range": "0.42 eV, 221% of their mean size (0.08 eV without RPBE)", "signs": "differ, but only by RPBE's"}, "rates": {"about": "By transition-state theory, at kT/h over the highest in free energy of the top and the two sides, with no tunnelling, diffusion or count of equivalent paths. Where two fragments meet, a constant is per site, and is to be multiplied by both coverages. The adsorbate's atoms vibrate harmonically on a rigid slab, with imaginary modes and those under 50 cm⁻¹ raised to that, which understates the entropy of what is loosely bound.", "°C": [200, 300, 400], "forward": {"rev-vdW-DF2_zero_point_change_to_the_top_eV": 0.0, "rev-vdW-DF2_prefactor_over_the_top_at_300_°C_per_s": "1.6e+12", "log10_rate_constant_per_s": {"rev-vdW-DF2": [10.4, 10.9, 11.2], "r²SCAN+rVV10": [10.3, 10.6, 10.8], "optB88-vdW": [11.1, 11.3, 11.4], "RPBE": [11.0, 11.2, 11.4], "range": [0.8, 0.7, 0.6], "range_without_RPBE": [0.8, 0.7, 0.6]}}, "backward": {"rev-vdW-DF2_zero_point_change_to_the_top_eV": -0.01, "rev-vdW-DF2_prefactor_over_the_top_at_300_°C_per_s": "2.1e+12", "log10_rate_constant_per_s": {"rev-vdW-DF2": [13.0, 13.1, 13.0], "r²SCAN+rVV10": [12.5, 12.5, 12.5], "optB88-vdW": [12.7, 12.7, 12.6], "RPBE": [9.0, 9.6, 10.0], "range": [4.0, 3.5, 3.0], "range_without_RPBE": [0.5, 0.6, 0.5]}}}, "in_rev-vdW-DF2": {"apart": {"WI2*": "W to 4 W; I to 3 W (×2)", "WI*": "W to 4 W", "I*": "I to 3 W"}, "along_the_path": {"before": {"eV_against_the_top_on_the_structures_mesh": -0.13, "parting_W1–I3_Å": 3.53, "bonded": "W to 4 W; I to 3 W (×2)"}, "top": {"eV_against_the_top_on_the_structures_mesh": 0.0, "parting_W1–I3_Å": 4.18, "bonded": "W to 4 W; I to 3 W; I to 2 W"}, "after": {"eV_against_the_top_on_the_structures_mesh": -0.23, "parting_W1–I3_Å": 5.04, "bonded": "W to 4 W; I to 3 W (×2)"}}, "at_the_top": {"bonds_to_the_slab_Å": {"W1–W(s)": [2.44, 2.45, 2.76, 2.82], "I2–W(s)": [2.83, 2.92, 2.97], "I3–W(s)": [2.83, 2.85]}, "bader_charge_e": -0.91, "bader_charges_e": {"W1": -0.15, "I2": -0.38, "I3": -0.39}, "work_function_eV": {"clean": 5.02, "with_it": 4.29}, "d_band_centre_of_the_bonded_atoms_when_clean_eV": 0.0, "largest_move_of_a_slab_atom_Å": 0.15, "wavenumbers_cm-1": "38i 34 57 65 68 112 120 122 186", "structure_Å": "W1 0.00 0.00 1.83; I2 -3.42 0.34 2.42; I3 1.39 -3.89 2.51; W(s) -0.90 -1.34 -0.02; W(s) -1.76 1.29 0.14; W(s) 1.85 -1.25 0.10; W(s) 0.95 1.32 0.00; W(s) -3.66 -1.33 0.04; W(s) -4.61 1.33 0.05; W(s) -0.03 -3.91 0.04; W(s) 2.79 -3.89 0.06"}}, "notes": ["In rev-vdW-DF2, optB88-vdW the top lies below the reactants or the products, so the barrier is only the rise to the higher of those."], "doubts": ["Some of these results are doubtful; see the notes after them."], "notes_on_the_results": {"doubts": ["WI2* is 0.16 eV higher in rev-vdW-DF2 in the lowest pose found with no bond past the usual limit.", "WI* has a pose 0.33 eV lower in rev-vdW-DF2 that counts as broken, though its W–I distance is only 3.58 Å, so its energy depends on where a bond is taken to end."]}, "run_times": ["a search for a fragment's poses with the learned potential PET-MAD (67 atoms): 274 s on 16 vCPUs (AMD EPYC).", "a search for a step's saddles with the learned potential PET-MAD, 2 runs (67 atoms): 284 to 411 s each on 16 vCPUs (AMD EPYC, Intel Xeon).", "rev-vdW-DF2 search for a saddle and its ends in our DFT code, with the learned potential PET-MAD choosing the steps, 5 runs (67 atoms): 334 to 4,208 s each on 16 vCPUs (AMD EPYC, Intel Xeon).", "rev-vdW-DF2 relaxation of a slab in our DFT code (64 atoms): 78 s on 16 vCPUs (Intel Xeon).", "rev-vdW-DF2 single point on a slab in our DFT code, with a search for lower electronic states, 3 runs (64 to 67 atoms): 35 to 386 s each on 16 vCPUs (AMD EPYC).", "r²SCAN+rVV10 single point on a slab in our DFT code, with a search for lower electronic states, 2 runs (64 to 67 atoms): 158 to 196 s each on 16 vCPUs (AMD EPYC, Intel Xeon).", "optB88-vdW single point on a slab in our DFT code, with a search for lower electronic states, 2 runs (64 to 67 atoms): 74 to 75 s each on 16 vCPUs (AMD EPYC, Intel Xeon).", "RPBE single point on a slab in our DFT code, with a search for lower electronic states, 2 runs (64 to 67 atoms): 36 to 61 s each on 16 vCPUs (AMD EPYC).", "searches for saddles and their ends with a learned potential, and not DFT (67 atoms): 15 s on one shared H100.", "rev-vdW-DF2 force constants of an adsorbate by finite differences in our DFT code (67 atoms): 300 s on 16 vCPUs (AMD EPYC)."]}